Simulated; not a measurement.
{"formula": "BaSr2Y6O12", "space_group": "P-6", "property": "surface energy and band edges", "of": {"face": "(2 1 -3 0)", "terminations": ["O (out of SrYO2), with O (out of YO) at 1.10 Å, Y (out of BaYO) at 1.36 Å, O at 2.01 Å, Y (out of YO) at 2.24 Å and SrYO2 at 2.35 Å beneath it as cut", "O (out of YO), with BaO (out of BaYO) at 0.98 Å, Y (out of YO) at 1.14 Å, O at 1.76 Å, O at 1.92 Å, Y at 2.04 Å, SrYO (out of SrYO2) at 2.16 Å and O at 2.49 Å beneath it as cut"]}, "method": {"name": "r²SCAN on a slab", "program": "dft"}, "notes": ["The cut isn't flat, but goes round some atoms.", "The cut breaks 8.5 Y–O (2.23 to 2.31 Å), 7.5 Ba–O (2.79 to 3.05 Å) and 4.3 Sr–O (2.54 to 2.58 Å) bonds per nm², besides 2.1 Sr–O (3.21 Å) contacts, for the two new faces together.", "The slab's two sides differ, so its energy and stress are their means, and any pair of numbers is in the order of the terminations.", "The slab is bare and stoichiometric. A learned potential (PET-OMat) chose its cut.", "The remaining notes are on the crystal's structure and ground state.", "The gap in r²SCAN is typically 20 to 30% too narrow, by our tests."], "caution": "Some of these results are doubtful; see the notes after them.", "values": {"mean_surface_energy_J_per_m2": null, "ionisation_energy_eV": null, "electron_affinity_eV": null}, "structure": {"cell": {"a": 10.29, "c": 3.437}, "sites": [["Ba", "1a", 0, 0, 0], ["Sr", "1c", "1/3", "2/3", 0], ["Sr", "1f", "2/3", "1/3", 0.5], ["Y", "3j", 0.3481, 0.0016, 0], ["Y", "3k", 0.0022, 0.6552, 0.5], ["O", "3j", 0.1153, 0.806, 0], ["O", "3j", 0.5219, 0.3932, 0], ["O", "3k", 0.1232, 0.5197, 0.5], ["O", "3k", 0.2798, 0.1011, 0.5]], "relaxed_in": "r²SCAN", "starting_structure": "a calculated one from the Materials Project", "slab": {"atoms": 126, "thickness_A": 20.2, "surface_cell": {"a": 3.44, "b": 27.22, "gamma": 90.0}}}, "ground_state": {"method": "r²SCAN", "program": "dft", "energy_above_hull_meV_per_atom": 16, "magnetic_order": "none"}, "notes_on_the_results": {"notes": ["As cut, the slab has an electric field inside, from a polar cut or from charge that passes between its sides, and it wasn't relaxed. Another termination of this face needn't have one. Such a field tilts a slab's levels, and makes its energy depend on its thickness. So its figures are unreliable, and none is given as a value."], "on_the_method": {"known_error": "None applies, since it gives no value."}}, "run_times": {"this_property": ["The learned potential PET-OMat, first guess at the structure, which DFT may not use (21 atoms): 13 s on 4 vCPUs (AMD EPYC).", "The learned potential PET-OMat, screening and relaxations of candidate slabs, 4 runs (at most 128 atoms): from 86 s (1 face) to 4.2 min (10 faces) on 16 vCPUs, summing to 11 min.", "r²SCAN single point, 19 runs: from 16 s (42 atoms, 30 k-points) to 20 min (126 atoms, 32 k-points, cell with vacuum) on 16 vCPUs, summing to 89 min.", "r²SCAN single point, 4 runs: from 18 s (21 atoms, 36 k-points) to 86 s (42 atoms, 8 k-points, cell with vacuum) on 4 vCPUs (Intel Xeon), summing to 3.0 min.", "r²SCAN relaxation in a fixed cell, 4 runs (cell with vacuum): from 22 s (42 atoms, 10 k-points, 6 steps) to 2.5 min (126 atoms, 3 k-points, 7 steps) on 16 vCPUs, summing to 7.2 min.", "r²SCAN single point with band energies, 2 runs (cell with vacuum): 1.8 min (63 atoms, 12 k-points, bands at 23 k-points) and 3.7 min (126 atoms, 6 k-points, bands at 17 k-points) on 16 vCPUs.", "r²SCAN single point with band energies (21 atoms, 24 k-points, bands at 1 k-point): 15 s on 4 vCPUs (Intel Xeon).", "HSE06 single point, 3 runs: from 69 s (21 atoms, 24 k-points) to 2.1 min (42 atoms, 8 k-points, cell with vacuum) on 16 vCPUs, summing to 4.8 min.", "Together these used 31 vCPU-hours.", "These runs were for 7 cuts of its faces together."]}}